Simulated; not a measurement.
{"formula": "Sm2Be2GeO7", "space_group": "P-42_1m", "property": "relaxed structure and formation energy", "method": {"name": "r²SCAN", "program": "our DFT code", "known_error": "On compounds of trivalent lanthanides with 4f in the core in our tests, it missed measured volumes by 1.5% and five formation enthalpies by 0.1 eV per atom on average. Its competing phases and elements may have used any of our builds. Put on one zero, their energies agreed within 0.13 meV per atom in nine of ten, but about one magnetic run in fifty ended in another state."}, "notes": ["A learned potential took the relaxation's first steps, and DFT finished it. No distortion of lower symmetry was looked for, except any that an order of spins or orbitals brings, so the crystal may be unstable against one.", "The hull is built from a list of measured and predicted phases of these elements, in the same method. Most of those were relaxed by a learned potential and then loosely by DFT, which in a few left the potential's cell as it was.", "A label such as O1 counts that element's sites, in the structure's order.", "Our list of phases has no other structure of this formula, so none was compared.", "Sm is calculated as trivalent, with its 4f electrons held in the core, so their moment and levels are left out. Its PAW file is pslibrary's, regenerated with an added f projector that was set by agreement with VASP.", "Holding 4f in the core leaves false steps in formation energy from one lanthanide to the next. In our tests against measurement, and relative to La₂O₃, the sesquioxides in plain r²SCAN are bound too weakly by 0.4 eV for each Pr, 0.25 for Nd and 0.1 for Sm, and too strongly by up to 0.1 for Tb to Er and 0.2 for Tm. Gd's and Lu's, with 4f in the valence, are 0.15 and 0.2 too weak on that scale. The steps are smaller in alloys. The energy above the hull mostly cancels these steps. A frozen 4f shell overstates the lanthanides' contraction. In our r²SCAN tests against measured cells, insulators' volumes were typically 2% too large with Pr or Nd and 1 to 2% too small with Dy to Tm, against 0.5% too large with Y, La or Lu. Sm's empty 4f level may really lie below the conduction band, and narrow the gap.", "The gap in r²SCAN is usually too narrow, unless a real 4f level lies inside it."], "structure": {"cell": {"a": 7.504, "c": 4.849}, "sites": [["Sm", "4e", 0.1589, 0.6589, 0.4955], ["Be", "4e", 0.3659, 0.8659, 0.0434], ["Ge", "2a", 0, 0, 0], ["O", "2c", 0, 0.5, 0.8239], ["O", "4e", 0.358, 0.858, 0.7183], ["O", "8f", 0.0789, 0.1724, 0.7911]], "relaxed_in": "r²SCAN", "before_relaxation": {"source": "a measured one from the Crystallography Open Database", "space_group": "P-42_1m", "cell": {"a": 7.528, "c": 4.859}, "sites": [["Sm", "4e", 0.1592, 0.6592, 0.4986], ["Be", "4e", 0.367, 0.867, 0.05], ["Ge", "2a", 0, 0, 0], ["O", "2c", 0, 0.5, 0.83], ["O", "4e", 0.36, 0.86, 0.726], ["O", "8f", 0.079, 0.166, 0.798]]}}, "values": {"formation_energy_eV_per_atom": -3.109, "energy_above_hull_meV_per_atom": 0, "band_gap_eV": 5.26, "gap_is_direct": false, "least_direct_gap_eV": 5.28, "density_g_per_cm3": 6.12, "volume_Å3_per_atom": 11.38, "magnetic_order_without_4f_moments": "none", "dimensions_of_bonding": 3, "is_polar": false, "nearest_neighbours_Å": {"Be–O": 1.56, "Ge–O": 1.75, "Sm–O": 2.32}, "neighbours": {"Sm": "8 O at 2.32 to 2.62 Å", "Be": "4 O (1 at 1.56, 1 at 1.58 and 2 at 1.71 Å) [BeO₄ tetrahedron, angles 101 to 117°]", "Ge": "4 O at 1.75 Å [GeO₄ tetrahedron]", "O1": "2 Be at 1.56 Å (131° apart) and 2 Sm at 2.32 Å", "O2": "1 Be at 1.58 Å and 3 Sm (1 at 2.37 and 2 at 2.49 Å)", "O3": "1 Be at 1.71 Å, 1 Ge at 1.75 Å and 2 Sm at 2.41 and 2.62 Å"}, "shortest_distances_of_other_pairs_Å": {"Be–Be": 2.85, "Be–Ge": 2.93, "Sm–Be": 3.1, "Sm–Sm": 3.37, "Sm–Ge": 3.71}, "lowest_mixture_of_other_formulas": [{"formula": "Sm2GeO5", "space_group": "P2_1/c", "share_of_atoms": 0.667, "formation_energy_eV_per_atom": -3.124, "structure_is_by_analogy": true}, {"formula": "BeO", "space_group": "P6_3mc", "share_of_atoms": 0.333, "formation_energy_eV_per_atom": -2.978, "structure_is_from": "the Materials Project"}], "energy_above_that_mixture_meV_per_atom": -34}, "measured": ["Measured at an unlisted temperature: a = 7.528 Å and c = 4.859 Å (Ochi et al., Journal of the Ceramic Association Japan, 1983; COD 1536216). The relaxed volume is 0.8% smaller. In the measured cell, the relaxed fractional coordinates put every atom within 0.06 Å of its measured place. One Ge atom's 4 nearest O in the measured crystal lie at a mean of 1.70 Å, and in the relaxed one the same atoms lie at a mean of 1.75 Å. Either the calculation or the measurement may be at fault, since published coordinates are often much less sure than the cell.", "Measured: volume 11.47 Å³/atom (diffraction)."], "notes_on_the_results": {"notes": ["Through its 8 O, Sm shares a face with 1 Sm, edges with 4 Sm and 3 Be, and corners with 3 Be and 4 Ge. Through its 4 O, Be shares edges with 3 Sm, and corners with 3 Sm, 1 Be (Be–O–Be 131°) and 2 Ge. Through its 4 O, Ge shares corners with 8 Sm and 4 Be.", "The formation energy is relative to rhombohedral Sm, hcp Be, diamond Ge and O₂ molecules.", "The relaxed crystal is itself among the listed phases, one from the Materials Project, and the Materials Project or the COD lists a sample in its space group.", "No moments survive from a start with parallel spins.", "The band gap is indirect, from a point near k = (0.29, 0.26, 0.5) to Γ. The least direct gap lies at Γ. Here k is in the reciprocal axes of the conventional cell."]}, "run_times": {"relaxation_and_ground_state": ["The learned potential PET-OMat, first guess at the structure, which DFT may not use (24 atoms): 8 s on 4 vCPUs (Intel Xeon).", "Our DFT code, r²SCAN single point, 2 runs (24 atoms): 25 s (45 k-points, spin-polarised) and 32 s (144 k-points) on 4 vCPUs (AMD EPYC).", "Our DFT code, r²SCAN relaxation (24 atoms, 45 k-points, 6 steps): 26 s on 4 vCPUs (AMD EPYC).", "Our DFT code, r²SCAN single point with band energies (24 atoms, 45 k-points, bands at 44 k-points): 11 s on 16 vCPUs (AMD EPYC).", "Our DFT code, r²SCAN single point with band energies, 2 runs (24 atoms, 45 k-points): 13 s (bands at 10 k-points) and 21 s (bands at 13 k-points) on 4 vCPUs (AMD EPYC).", "Together these used 11 vCPU-minutes."]}}